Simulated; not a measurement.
{"formula": "NaFeO2", "space_group": "Pna2_1", "property": "magnetic ordering temperature, exchange couplings and magnons", "method": {"name": "r²SCAN linear response, with a classical Monte Carlo", "program": "The DFT code and UppASD 6.0.2", "known_error": "On insulators it came within a fifth of the measured ordering temperature for 10 of 16 in our first test, but within a quarter for only 3 of 11 in a second, where it gave 0.5 to 5 times the measured one."}, "notes": ["The spins are turned slightly, with all the electrons free to relax, and the energy is mapped on E = −Σ J e·e over pairs of unit vectors, so a positive J favours parallel spins.", "The magnons are from linear spin-wave theory without anisotropy.", "The response is on a k-mesh of 96 points, with 172 empty bands and a smearing of 0.05 eV.", "The response leaves out the U with which the crystal was relaxed.", "The Curie–Weiss temperature is much rougher than an ordering temperature, and can have the wrong sign where couplings compete.", "A coupling's neighbours are the number of such pairs that an atom of its first site has, on average.", "With the same couplings, quantum spins S would have mean-field and Curie–Weiss temperatures (S + 1)/S times as large as these classical ones.", "For Cr, Mn, Fe and Ni, r²SCAN's couplings are about 1.1 to 1.7 times too strong (judging by Alaei et al., arXiv:2504.15764). Classical spins order too low, which partly hides that in the temperature.", "The remaining notes are on the crystal's structure and ground state.", "In our tests on oxides, the gap in r²SCAN with a U missed measured ones by 0.5 eV on average, and was about as often too wide as too narrow.", "r²SCAN+U can choose the wrong magnetic order, or give one to a crystal that really has none."], "values": {"neel_temperature_K": 923, "mean_field_temperature_K": 1440, "curie_weiss_temperature_K": -1360, "model_keeps_the_order": true, "magnon_bandwidth_meV": 163, "fastest_magnon_speed_km_per_s": 49, "mean_spins_with_what_they_induce_μB": {"Fe": 4.62}, "chief_couplings": [{"pair": "Fe–Fe", "distance_Å": 3.34, "neighbours": 4, "spins": "opposed", "J_meV": -90.5}, {"pair": "Fe–Fe", "distance_Å": 4.91, "neighbours": 4, "spins": "parallel", "J_meV": 0.7}, {"pair": "Fe–Fe", "distance_Å": 5.75, "neighbours": 2, "spins": "parallel", "J_meV": 1.0}, {"pair": "Fe–Fe", "distance_Å": 5.75, "neighbours": 2, "spins": "parallel", "J_meV": 0.4}]}, "measured": ["Measured: Néel temperature 723 K (β, orthorhombic).", "Measured: Néel temperature 723 K (β, weak ferromagnetism sets in at same temperature)."], "structure": {"cell": {"a": 5.693, "b": 7.106, "c": 5.373}, "sites": [["Na", "4a", 0.0765, 0.1223, 0], ["Fe", "4a", 0.0691, 0.6268, 0.0135], ["O", "4a", 0.0452, 0.5897, 0.3575], ["O", "4a", 0.1129, 0.1611, 0.4316]], "relaxed_in": "r²SCAN+U (U = 2.5 eV on Fe)", "starting_structure": "a measured one from the Crystallography Open Database"}, "ground_state": {"method": "r²SCAN+U", "program": "dft", "energy_above_hull_meV_per_atom": 0, "magnetic_order": "antiferromagnetic"}, "notes_on_the_results": {"notes": ["In this calculation it is an insulator.", "All of one atom's couplings add up to: Fe +371 meV. In such a sum each counts as positive where it favours this order. The model fades them out between 7 and 14 Å, and each sum is of the faded ones, though the chief couplings are given whole. In the model, parallel spins lie 362 meV per spin above this order, with the structure held.", "In the model this order is stable against every small turn, so no spiral, canting or other order lies lower."]}, "run_times": {"this_property": ["r²SCAN single point (16 atoms, 72 k-points, spin-polarised, light settings): 20 s on 4 vCPUs (AMD EPYC).", "r²SCAN single point with exchange couplings (16 atoms, 96 k-points, spin-polarised): 5.6 min on 16 vCPUs (AMD EPYC).", "UppASD, classical Heisenberg Monte Carlo temperature scan with the model's ground state and spin waves (4 spins and 408 couplings per cell, supercells of some thousands of spins): 22 s on 16 vCPUs (AMD EPYC).", "Together these used 97 vCPU-minutes."]}}